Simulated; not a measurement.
{"film": "amorphous In–Ga–Zn oxide (In:Ga:Zn = 1:1:4)", "defect": "an added O₂ molecule", "method": "Plane-wave PAW DFT in our DFT code, at the one k-point (¼, ¼, ¼) and at the film's own fixed lattice. r²SCAN found the structures, with the middle of a smooth cutoff at 330 eV in the searches and then at 540 eV. HSE06, DD-PBE0 and HISS are single points at those structures, at 510 eV. DD-PBE0 has 1/ε∞ = 0.272 of exact exchange, by the film's calculated ε∞, and HISS is a double range-separated hybrid. An even number of electrons was relaxed without spin, and then tested for a lower magnetic state in r²SCAN, but not in the hybrids. \"HSE06, relaxed\" is no single point, but has each structure converged again in HSE06. At each charge DFT relaxed starting structures about the site. Where a first round of those gave a form of the wanted sort, with an even number of electrons, a learned potential proposed more. The lowest form of that sort was taken, which needn't be the lowest in the cell. Where hops were searched, it then settled, step by step, into any lower minimum that it reaches with its charge kept, either over less than 0.2 eV or, if that minimum is no hop away, by a way no higher than its lowest hop. The film wasn't annealed about it. The two added O stay bonded: as a molecule at 0, a superoxide at −1 and a peroxide at −2. Unlike other even forms, the molecule was relaxed with spin, as a triplet, and has to keep at least 1.4 of its spin of 2 on its own atoms. Two separate added O may lie lower, and so may the charge −4, as two oxide ions. The first starts lay within about 3.5 Å of the chosen O, and were followed wherever they relaxed to. No dispersion correction was added, which would lower a molecule's energy in the film. Its turning and rattling are treated as harmonic vibrations, which is crude in a wide void. A formation energy has the Fermi level at the same method's conduction edge, counts O from ½O₂ at rest, and has Kumagai and Oba's correction for a charge's images. A level (q/q′) is the Fermi level at which those charges' lowest forms tie. Unless they say otherwise, levels are counted from the same method's conduction edge in the perfect cell, with its atoms at rest, so a positive one is in the band. The valence edge is that cell's highest filled level, and a level under it means that the holes would rather be in the band. Two charges' forms may lie at different places, and what is calculated from both then includes the energy of that move. A site that has no such form, as one that traps nothing, has no value. Two sites that lead to one form count once. Each quantity is over the sites that have it in all the methods shown, if there are at least four, and a method that lacks over a fifth of its sites isn't shown. Any groups are by the metals about the defect's anion, or for a level or a filling about the O that was taken out.", "film's_making": "The film is modelled by 6 cubic, periodic and stoichiometric cells of 156 atoms, with no surface and no hydrogen of their own. A learned potential cooled each from a melt, at 10 K/ps from 1,900 to 700 K, at no pressure. 2 more of this film's cells were dropped for beginning to crystallise. r²SCAN relaxed the cells to zero pressure, though a cube keeps a shear stress of about 1 GPa, and aged them: it put a vacancy (neutral, and +2) or a proton at each O, or a hydride beside each metal atom, relaxed, undid that and relaxed again, and kept any form that was over 0.04 eV lower with no O–O or metal–metal bond. A wider search can still find lower ones. A sputtered or ALD film isn't made so, and its structure may differ.", "known_errors": {"levels": "At 30 sites of ten such defects in three compositions, r²SCAN's search was repeated with up to twice the starts and other random shakes. Of their 55 forms, 51 kept their energy within 0.05 eV. The other four differed by 0.3 to 0.5 eV (20 to 35% of r²SCAN's mean gap), two each way, so a search can miss a lower form. In cells four times as large, relaxed again in r²SCAN at the lower cutoff and with no new search, 55 formation energies moved by 0.13 eV, and 39 levels by 0.12 (root mean squares; both about 9% of that gap). Those of charged added O, of two holes and of two trapped electrons moved by up to 0.5. At the same structures, 16 r²SCAN levels differed in VASP by 0.04 eV, and 47 formation energies by 0.08 (root mean squares; 3 and 6% of that gap). From each method's conduction edge, 27 two-electron levels of added O, and of N, F or Cl in an O's place, lay on average 0.60 eV higher in r²SCAN than in the RPA with G₀W₀'s edge, and 0.42 higher in HSE06 (20 and 14% of G₀W₀'s gap). DD-PBE0's and HISS's differed from the RPA's by 2 and 4% of it (root mean squares)."}, "lab_check": {"levels": "No energy or level of this defect in an amorphous film was compared with a measurement, so those and their trends with composition are unchecked. We found no sound measured energy of a peroxide of In, Ga or Zn. In crystals, the enthalpies of making Li₂O₂, SrO₂ and BaO₂ from their metals' oxides and O₂ were compared with measured ones, at 298 K and with r²SCAN's harmonic modes. HSE06's were too high by 0.29 eV for each added O (a root mean square; 49% of their size), which misses our bar of 0.2 eV, DD-PBE0's by 49%, HISS's by 41% and r²SCAN's by 27%. HSE06's changes between metals were off by 17% of the measured changes, within our bar of 50%. HSE06's gap of amorphous InGaZnO₄ is 21% under measured ones, and DD-PBE0's and HISS's are 8 to 9% over."}, "density_g/cm³": 5.7, "sites": "6 in 6 cells, each an O that was chosen beside its cell's widest void", "of_which_are_in_a_lower_form_of_their_cell,_to_which_the_defect_led,_and_needn't_be_typical": 2, "of_which_had_their_hops_searched,_and_so_could_settle_lower": 6, "mean_gap_eV": {"r²SCAN": 1.19, "HSE06": 2.35, "DD-PBE0": 3.26, "HISS": 3.24, "HSE06, relaxed": 2.4}, "sites_with_a_form_from_r²SCAN's_search,_by_charge": {"0": 6, "−1": 6, "−2": 6}, "sites_with_both_even_charges,_by_the_stablest_at_the_conduction_edge": {"r²SCAN": {"−2": 5, "−1": 1}, "HSE06": {"−2": 5, "−1": 1}, "DD-PBE0": {"−2": 6}, "HISS": {"−2": 6}, "HSE06, relaxed": {"−2": 5, "−1": 1}}, "the level (0/−2) from the conduction edge, in eV": {"sites": 6, "mean": {"r²SCAN": -0.33, "HSE06": -0.6, "DD-PBE0": -0.99, "HISS": -1.06, "HSE06, relaxed": -0.61}, "standard_deviation": {"r²SCAN": 0.13, "HSE06": 0.12, "DD-PBE0": 0.13, "HISS": 0.15, "HSE06, relaxed": 0.12}, "least": {"r²SCAN": -0.52, "HSE06": -0.79, "DD-PBE0": -1.18, "HISS": -1.25, "HSE06, relaxed": -0.79}, "most": {"r²SCAN": -0.16, "HSE06": -0.44, "DD-PBE0": -0.84, "HISS": -0.9, "HSE06, relaxed": -0.44}}, "the level (0/−1) from the conduction edge, in eV": {"sites": 6, "mean": {"r²SCAN": -0.55, "HSE06": -0.85, "DD-PBE0": -1.25, "HISS": -1.31, "HSE06, relaxed": -0.85}, "standard_deviation": {"r²SCAN": 0.14, "HSE06": 0.15, "DD-PBE0": 0.16, "HISS": 0.21, "HSE06, relaxed": 0.15}, "least": {"r²SCAN": -0.72, "HSE06": -1.06, "DD-PBE0": -1.46, "HISS": -1.56, "HSE06, relaxed": -1.06}, "most": {"r²SCAN": -0.34, "HSE06": -0.65, "DD-PBE0": -1.04, "HISS": -1.03, "HSE06, relaxed": -0.66}}, "the level (−1/−2) from the conduction edge, in eV": {"sites": 6, "mean": {"r²SCAN": -0.11, "HSE06": -0.35, "DD-PBE0": -0.74, "HISS": -0.8, "HSE06, relaxed": -0.37}, "standard_deviation": {"r²SCAN": 0.19, "HSE06": 0.24, "DD-PBE0": 0.25, "HISS": 0.3, "HSE06, relaxed": 0.23}, "least": {"r²SCAN": -0.35, "HSE06": -0.66, "DD-PBE0": -1.05, "HISS": -1.12, "HSE06, relaxed": -0.63}, "most": {"r²SCAN": 0.21, "HSE06": 0.07, "DD-PBE0": -0.31, "HISS": -0.29, "HSE06, relaxed": 0.03}}, "the correlation energy U, which is the second electron's level less the first's, in eV": {"sites": 6, "mean": {"r²SCAN": 0.44, "HSE06": 0.5, "DD-PBE0": 0.51, "HISS": 0.51, "HSE06, relaxed": 0.49}, "standard_deviation": {"r²SCAN": 0.22, "HSE06": 0.32, "DD-PBE0": 0.34, "HISS": 0.44, "HSE06, relaxed": 0.29}, "least": {"r²SCAN": 0.16, "HSE06": 0.19, "DD-PBE0": 0.18, "HISS": 0.07, "HSE06, relaxed": 0.19}, "most": {"r²SCAN": 0.73, "HSE06": 1.02, "DD-PBE0": 1.05, "HISS": 1.22, "HSE06, relaxed": 0.94}}, "the formation energy at charge 0, in eV": {"sites": 6, "mean": {"r²SCAN": 0.49, "HSE06": 1.02, "DD-PBE0": 1.0, "HISS": 0.95, "HSE06, relaxed": 0.97}, "standard_deviation": {"r²SCAN": 0.28, "HSE06": 0.32, "DD-PBE0": 0.31, "HISS": 0.32, "HSE06, relaxed": 0.31}, "least": {"r²SCAN": 0.08, "HSE06": 0.51, "DD-PBE0": 0.5, "HISS": 0.45, "HSE06, relaxed": 0.49}, "most": {"r²SCAN": 0.79, "HSE06": 1.39, "DD-PBE0": 1.38, "HISS": 1.44, "HSE06, relaxed": 1.33}}, "the formation energy at charge −1, in eV": {"sites": 6, "mean": {"r²SCAN": -0.06, "HSE06": 0.16, "DD-PBE0": -0.25, "HISS": -0.36, "HSE06, relaxed": 0.12}, "standard_deviation": {"r²SCAN": 0.29, "HSE06": 0.34, "DD-PBE0": 0.34, "HISS": 0.38, "HSE06, relaxed": 0.33}, "least": {"r²SCAN": -0.46, "HSE06": -0.28, "DD-PBE0": -0.69, "HISS": -0.81, "HSE06, relaxed": -0.33}, "most": {"r²SCAN": 0.31, "HSE06": 0.51, "DD-PBE0": 0.1, "HISS": 0.05, "HSE06, relaxed": 0.47}}, "the formation energy at charge −2, in eV": {"sites": 6, "mean": {"r²SCAN": -0.17, "HSE06": -0.18, "DD-PBE0": -0.99, "HISS": -1.16, "HSE06, relaxed": -0.25}, "standard_deviation": {"r²SCAN": 0.24, "HSE06": 0.22, "DD-PBE0": 0.21, "HISS": 0.21, "HSE06, relaxed": 0.22}, "least": {"r²SCAN": -0.53, "HSE06": -0.56, "DD-PBE0": -1.34, "HISS": -1.42, "HSE06, relaxed": -0.63}, "most": {"r²SCAN": 0.12, "HSE06": 0.08, "DD-PBE0": -0.73, "HISS": -0.9, "HSE06, relaxed": 0.0}}}